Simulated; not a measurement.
{"formula": "Rb2Ti(PO4)2", "space_group": "P-3", "property": "band gap under pressure", "method": {"name": "r²SCAN, from cells of slightly less and more volume with the shape and atoms relaxed, at 0 K", "program": "dft", "known_error": "In our tests of r²SCAN on nine mostly stiff crystals without moments, the gap's dE/d ln V was on average 1.0 eV from the measured one and its dE/dP 7 meV per GPa, though a soft crystal's error per GPa can be many times that."}, "notes": ["The remaining notes are on the crystal's structure and ground state.", "In a wide-gap oxide of Ti, V, Nb, Ta, Mo or W, the gap in r²SCAN is typically 0 to 15% below the measured edge of absorption, by our tests."], "values": {"gap_slope_with_pressure_meV_per_GPa": 102, "gap_slope_with_log_volume_eV": -4.74, "least_direct_gap_slope_with_log_volume_eV": -4.73, "hydrostatic_bulk_modulus_GPa": 46.4}, "structure": {"cell": {"a": 5.114, "c": 9.168}, "sites": [["Rb", "2d", "1/3", "2/3", 0.3479], ["Ti", "1a", 0, 0, 0], ["P", "2d", "1/3", "2/3", 0.8222], ["O", "2d", "1/3", "2/3", 0.6568], ["O", "6g", 0.0988, 0.3496, 0.8782]], "relaxed_in": "r²SCAN", "starting_structure": "a calculated one, made by putting other elements into a structure from the Materials Project or the Crystallography Open Database and relaxing it with the learned potential PET-OMat"}, "ground_state": {"method": "r²SCAN", "program": "dft", "energy_above_hull_meV_per_atom": 1, "band_gap_eV": 3.28, "magnetic_order": "none"}, "notes_on_the_results": {"notes": ["With 2% less and more volume (steps of 0.02 in ln V), and the shape and atoms relaxed, the pressure changes by +0.97 and −0.88 GPa, which is a bulk modulus of 46.4 GPa. Each 1% of volume changes a by 0.39% and c by 0.22%.", "The r²SCAN gap changes by +94 meV when squeezed and by −96 meV when stretched, so dE/d ln V is −4.74 eV and dE/dP is 102.3 meV per GPa.", "The gap stays direct, so the least direct gap has nearly the same slope."]}, "run_times": {"this_property": ["r²SCAN relaxation in a fixed cell, 7 runs (13 atoms, 243 k-points): from 10 s (2 steps) to 36 s (4 steps) on 16 vCPUs (Intel Xeon), summing to 2.2 min.", "r²SCAN single point with band energies, 3 runs (13 atoms, 48 k-points, bands at 37 k-points): 10 to 11 s each on 4 vCPUs (Intel Xeon), summing to 32 s.", "Together these used 38 vCPU-minutes."]}}